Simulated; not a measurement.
{"formula": "ZrNi2Rh", "space_group": "P4/mmm", "property": "electric field gradients and quadrupole couplings", "method": {"name": "r²SCAN", "program": "our DFT code", "known_error": "In our tests on 74 crystals, none a known magnet or with a U, 83 quadrupole couplings lay typically 10% from the measured ones, but small ones can be far off, and in four salts with nearly degenerate d orbitals Fe's Mössbauer splittings were mostly 1.6 to 3 times too large."}, "notes": ["The gradients are for atoms at rest. Vzz is the tensor's principal value of largest size. A coupling is the size of eQVzz/h, for the isotope's tabulated quadrupole moment Q (Stone, IAEA, INDC(NDS)-0833, 2021).", "The gradient at Ni is less sure than the known error says. In our repeats of gradients over 0.3 × 10²¹ V/m² that passed our other checks, our DFT code's and VASP's sizes differed by over a quarter at 17 of 48 sites of Ni and 12 of 44 of Ir, against 4% of all others.", "The gradients are those of the magnetic state, whose order, uneven filling of the orbitals or slight distortion can give a site a gradient or an asymmetry that the structure's symmetry forbids. Where it makes a site's atoms differ, the largest is given. An NQR line leaves out the hyperfine field of that order, which would split it."], "caution": "Some of these results are doubtful; see the notes after them.", "values": {"sites": {"Zr": {"Vzz_1e21_V_per_m2": 0.9, "asymmetry": 0.0, "isotope": "91Zr", "quadrupole_coupling_size_MHz": 3.84, "highest_NQR_line_MHz": 1.15}, "Ni": {"Vzz_1e21_V_per_m2": 2.25, "asymmetry": 0.36, "Vzz_axis": "at right angles to c", "isotope": "61Ni", "quadrupole_coupling_size_MHz": 8.8, "highest_NQR_line_MHz": 4.49}, "Rh": {"Vzz_1e21_V_per_m2": -8.48, "asymmetry": 0.0}}}, "structure": {"cell": {"a": 3.771, "c": 3.851}, "sites": [["Zr", "1a", 0, 0, 0], ["Ni", "2e", 0, 0.5, 0.5], ["Rh", "1c", 0.5, 0.5, 0]], "relaxed_in": "r²SCAN", "starting_structure": "a calculated one from the Alexandria database"}, "ground_state": {"method": "r²SCAN", "program": "our DFT code", "energy_above_hull_meV_per_atom": 0, "magnetic_order": "ferromagnetic"}, "notes_on_the_results": {"notes": ["By Löwdin's projections, Ni's d orbitals hold 8.82 electrons, and dxy + dx²−y² − (dxz + dyz)/2 − dz² is −0.02, with z along the axis of Vzz. These counts move charge from anions to cations, so they compare only between sites with like neighbours, and to about 0.03 electron. A positive imbalance makes Vzz more positive, but uneven p orbitals, which aren't counted, often outweigh it.", "At Zr and Rh, a coarser mesh of k-points may change the gradient by up to a quarter, or by 0.04 × 10²¹ V/m² where it is small.", "The remaining notes are on the crystal's structure and ground state.", "DFT often gives a metal weak moments that the real one lacks, so this one's may not be real."]}, "run_times": {"this_property": ["Our DFT code, r²SCAN single point with electric field gradients, 2 runs (4 atoms, spin-polarised): 48 s (7,128 k-points) and 79 s (17,640 k-points) on 16 vCPUs (AMD EPYC).", "Our DFT code, r²SCAN single point (4 atoms, 3,718 k-points, spin-polarised): 75 s on 4 vCPUs (AMD EPYC).", "Together these used 39 vCPU-minutes."]}}